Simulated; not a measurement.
{"material": "amorphous SiO₂/largely crystalline HfO₂ with an oxide layer of 75% Dy and 25% Rb", "family": "dipole layers between amorphous silica and largely crystalline hafnia", "design": {"dopant": "Rb", "codopant": "Dy", "share": 75}, "added_cations_1e14_per_cm2": {"Dy": 5.44, "Rb": 1.81}, "method": "Learned potentials made this structure. NEP89 quenched the two films, and PET-MAD relaxed them, and then, with every mass set to 25 u, melted the middle of the stack at 5000 K, held it at 3200 K for 4.5 ps, cooled it to 1400 K in 9 ps and then to 100 K, and relaxed it. r²SCAN in our DFT code at 500 eV (PAW, Γ point, dipole correction) then relaxed it for up to 12 steps, towards 0.12 eV/Å. Atoms tagged 0 stayed where the potentials put them, and those tagged 2 moved as one body. The undoped stacks' and crystalline oxides' values were calculated beforehand in our DFT code, with the same PAW files. A threshold shift is the vacuum step of a blank, which is the same stack with a layer of HfO₂, less this stack's. The learned potential is poor for open 4f shells, so it melted Y in place of Dy, and only the DFT relaxation tells the two apart. There Dy is trivalent, with its 4f electrons held in the core, so their levels are left out of the gap.", "check_against_measurements": "This method missed its check: for six elements, differences between mean shifts were 0.32 V off, where 0.25 was allowed and predicting no change gives 0.44. That supports a large change's direction, and not its size. The other quantities are unchecked. Measured with Dy alone, in other stacks: about −0.25 V from a 1 nm cap, of which an unknown share reached the interface (Van Elshocht et al., Journal of Vacuum Science and Technology B 27, 209, 2009). No measured shift was compared for Rb.", "limits": "There is no silicon channel, gate metal or fixed charge, and the layer was put at the interface by hand. The potentials have no explicit long-range electrostatics. PET-MAD's energies favour large dipoles more than r²SCAN's do, so it probably exaggerates differences between layers. The slab's free faces can set its gap. The melt's height is fixed by an assumed volume for each oxide, which the added thickness mostly repeats.", "note": "This is one small glass. Its step scatters from glass to glass by 0.6 to 1.2 V, depending on the layer, so only the mean of many is a prediction. A state's shares are as our DFT code divides it among the atoms, and another division would give other shares.", "caution": "Some of these results are doubtful; see the notes after them.", "zero_of_the_shifts": "The blank only adds HfO₂ to HfO₂, which should shift nothing, yet its vacuum step lies 0.26 ± 0.05 V from that of the stack with no layer, for an unknown cause. So the zero of these shifts is unsure by about that much, and those from the blank were mostly more negative than the measured ones.", "threshold_shift_of_all_cells_V": {"mean": -0.789, "standard_error": 0.092, "cells": 127, "mean_from_the_stack_with_no_layer": -0.521}, "r2SCAN": {"vacuum_step_hafnia_less_silica_eV": -1.146, "slab_gap_eV": 3.745, "highest_filled_state_shares": {"O": 0.94, "Si": 0.01, "Hf": 0.01, "Dy": 0.04, "Rb": 0.0}, "lowest_empty_state_shares": {"O": 0.4, "Si": 0.0, "Hf": 0.6, "Dy": 0.0, "Rb": 0.0}, "threshold_shift_V": -0.694, "largest_force_left_eV_per_angstrom": 0.109, "dopants": {"Dy": {"effective_coordination_number": 4.96, "oxygen_bond_angstrom": 2.259, "share_of_its_oxygens_on_Si": 0.29, "share_of_its_oxygens_on_Hf": 0.67}, "Rb": {"effective_coordination_number": 7.69, "oxygen_bond_angstrom": 3.17, "share_of_its_oxygens_on_Si": 0.56, "share_of_its_oxygens_on_Hf": 0.38}}, "Si_O_Si_bridges": 44, "oxygens_on_one_Si": 8, "O_O_bonds": 0}, "structure_from_the_learned_potentials": {"cell_angstrom": [10.5, 10.5, 30.0], "elements": "O Si O Si O O Si Si O Si O Si O O O O Si O O O O Si Si O O O Si O O O O O Si O O O O Si O O O O Si O O Si Si Si O O O Si O O Si O O O O O O Si Si O O O O O Si Si Si Si O Hf O O Hf O O O Hf Hf O O O Hf O Hf O Hf O O Hf O O O O Hf O O O O O Hf Hf O O Hf Hf O O Hf Hf O Hf O O Hf O O O O O O O O Hf O Hf O Hf O O O O O O Hf O O O Hf Hf Hf O Dy O Rb Rb O Dy O Dy Dy O O Dy Dy O O O O", "tags": "001110000111110001010111100110010101011101101011111100110110000000000011112222222112121111212222121111112121222222222121111222211122121211112111111111111111111111", "positions_angstrom": [[10.264, 2.8, 5.776], [2.263, 7.018, 7.32], [2.588, 7.79, 12.718], [7.708, 3.138, 14.193], [5.189, 7.933, 12.886], [3.798, 2.827, 8.565], [10.419, 5.594, 7.816], [8.931, 3.667, 6.285], [3.517, 6.931, 6.317], [5.53, 6.512, 13.596], [4.991, 1.117, 10.486], [4.016, 2.384, 10.151], [8.784, 4.81, 11.658], [6.785, 9.408, 10.738], [2.628, 7.058, 8.901], [5.298, 7.05, 8.141], [6.586, 6.3, 8.733], [8.629, 2.465, 12.934], [7.691, 7.498, 8.798], [8.427, 7.441, 11.26], [1.378, 5.684, 7.137], [1.227, 1.755, 11.528], [3.879, 8.734, 12.315], [8.875, 2.553, 10.194], [0.402, 0.393, 11.195], [4.754, 1.205, 6.624], [3.985, 2.627, 6.961], [7.322, 2.145, 15.413], [2.302, 9.488, 15.552], [5.816, 10.239, 8.594], [1.142, 0.468, 6.406], [3.559, 10.105, 13.041], [9.658, 3.0, 8.846], [4.24, 9.073, 10.72], [2.437, 2.69, 6.412], [6.356, 3.461, 13.258], [10.167, 6.987, 8.592], [7.69, 6.008, 11.53], [4.51, 5.313, 13.125], [8.5, 4.327, 14.929], [7.506, 3.908, 5.498], [0.779, 8.348, 10.693], [5.396, 10.07, 10.159], [3.308, 9.922, 7.716], [0.339, 3.1, 11.589], [5.055, 7.336, 6.554], [0.175, 9.712, 10.102], [7.978, 8.477, 10.075], [6.624, 5.757, 10.295], [4.604, 3.562, 11.115], [9.115, 9.576, 9.773], [4.872, 3.761, 12.728], [1.452, 8.335, 6.812], [1.031, 9.946, 8.813], [1.116, 7.0, 9.81], [2.514, 1.974, 10.625], [5.306, 8.948, 6.33], [1.158, 5.887, 10.928], [5.56, 6.73, 15.183], [5.923, 6.235, 5.688], [10.247, 4.506, 8.998], [1.723, 9.815, 7.391], [6.281, 4.722, 6.26], [6.855, 5.044, 7.749], [4.933, 3.802, 6.332], [8.547, 2.899, 7.668], [9.44, 5.187, 6.595], [0.447, 2.175, 8.261], [0.943, 2.064, 6.691], [4.836, 10.209, 7.289], [2.347, 2.614, 13.991], [9.214, 3.242, 11.642], [2.162, 2.183, 15.505], [0.606, 9.087, 19.094], [0.65, 6.403, 24.438], [0.645, 8.845, 24.5], [9.4, 2.457, 24.077], [2.396, 6.452, 22.479], [4.146, 6.402, 24.436], [2.397, 1.205, 22.495], [2.396, 7.698, 24.068], [4.28, 4.106, 18.621], [1.693, 4.115, 13.995], [9.396, 9.177, 22.686], [5.274, 5.872, 18.465], [5.899, 2.457, 24.077], [0.577, 5.207, 20.875], [7.7, 9.559, 18.684], [2.455, 7.845, 18.794], [2.393, 6.459, 20.301], [5.894, 6.456, 22.479], [2.414, 10.316, 18.871], [0.649, 5.04, 22.961], [2.397, 3.923, 22.68], [7.648, 8.845, 24.502], [0.648, 3.602, 24.496], [7.717, 0.334, 20.632], [9.397, 7.701, 24.07], [7.672, 8.572, 16.897], [6.364, 8.055, 19.25], [0.299, 8.266, 17.319], [3.639, 4.053, 16.785], [5.83, 0.006, 18.632], [9.443, 6.599, 20.381], [4.147, 10.292, 22.978], [2.203, 4.945, 18.835], [9.4, 6.453, 22.483], [1.765, 4.112, 16.165], [7.648, 10.293, 22.98], [5.899, 3.928, 22.682], [7.649, 1.16, 24.454], [2.398, 2.455, 24.078], [0.647, 10.292, 22.978], [9.401, 3.923, 22.678], [7.651, 5.039, 22.959], [0.651, 1.158, 24.454], [4.145, 8.843, 24.498], [9.526, 1.304, 20.274], [4.149, 1.157, 24.453], [0.856, 2.42, 20.176], [4.136, 7.71, 20.604], [9.779, 5.754, 18.629], [8.963, 2.958, 19.282], [5.898, 9.181, 22.69], [7.651, 3.602, 24.492], [5.898, 1.209, 22.495], [5.897, 7.699, 24.068], [0.746, 7.687, 20.564], [6.206, 7.13, 17.059], [9.025, 8.368, 19.63], [4.147, 5.039, 22.961], [2.396, 9.178, 22.687], [7.624, 5.645, 20.794], [9.398, 1.204, 22.497], [0.612, 10.467, 20.839], [7.646, 6.405, 24.432], [4.17, 0.027, 20.837], [2.42, 1.145, 20.377], [4.184, 5.137, 20.75], [3.756, 2.47, 19.744], [4.147, 3.6, 24.494], [0.286, 4.064, 19.107], [4.222, 9.119, 19.14], [5.781, 6.468, 20.371], [4.53, 8.395, 17.268], [5.819, 1.559, 20.14], [3.874, 2.722, 13.474], [7.384, 9.769, 13.744], [4.534, 0.822, 16.007], [0.13, 3.608, 17.157], [1.134, 6.194, 13.094], [6.99, 6.153, 12.97], [9.622, 6.86, 16.226], [7.978, 3.623, 17.132], [7.689, 5.801, 16.986], [9.544, 0.135, 18.638], [1.489, 9.575, 13.74], [2.444, 7.754, 16.598], [1.566, 1.48, 13.099], [1.269, 6.02, 15.788], [10.476, 7.739, 14.127], [6.073, 3.148, 18.514]]}, "structure_after_r2SCAN": {"cell_angstrom": [10.5, 10.5, 30.0], "elements": "O Si O Si O O Si Si O Si O Si O O O O Si O O O O Si Si O O O Si O O O O O Si O O O O Si O O O O Si O O Si Si Si O O O Si O O Si O O O O O O Si Si O O O O O Si Si Si Si O Hf O O Hf O O O Hf Hf O O O Hf O Hf O Hf O O Hf O O O O Hf O O O O O Hf Hf O O Hf Hf O O Hf Hf O Hf O O Hf O O O O O O O O Hf O Hf O Hf O O O O O O Hf O O O Hf Hf Hf O Dy O Rb Rb O Dy O Dy Dy O O Dy Dy O O O O", "tags": "001110000111110001010111100110010101011101101011111100110110000000000011112222222112121111212222121111112121222222222121111222211122121211112111111111111111111111", "positions_angstrom": [[10.264, 2.8, 5.776], [2.263, 7.018, 7.32], [2.64, 7.781, 12.648], [7.783, 3.15, 14.096], [5.219, 7.938, 12.752], [3.798, 2.827, 8.565], [10.419, 5.594, 7.816], [8.931, 3.667, 6.285], [3.517, 6.931, 6.317], [5.541, 6.535, 13.502], [4.993, 1.1, 10.485], [4.038, 2.379, 10.142], [8.781, 4.776, 11.606], [6.799, 9.413, 10.731], [2.628, 7.058, 8.901], [5.298, 7.05, 8.141], [6.586, 6.3, 8.733], [8.638, 2.386, 12.854], [7.691, 7.498, 8.798], [8.448, 7.428, 11.245], [1.378, 5.684, 7.137], [1.259, 1.762, 11.538], [3.905, 8.716, 12.177], [8.875, 2.515, 10.17], [0.454, 0.374, 11.22], [4.754, 1.205, 6.624], [3.985, 2.627, 6.961], [7.466, 2.232, 15.382], [2.468, 9.609, 15.321], [5.816, 10.239, 8.594], [1.142, 0.468, 6.406], [3.558, 10.13, 12.795], [9.658, 3.0, 8.846], [4.259, 9.005, 10.58], [2.437, 2.69, 6.412], [6.403, 3.457, 13.2], [10.167, 6.987, 8.592], [7.71, 5.992, 11.511], [4.546, 5.312, 13.051], [8.643, 4.363, 14.684], [7.506, 3.908, 5.498], [0.801, 8.338, 10.689], [5.408, 10.063, 10.144], [3.308, 9.922, 7.716], [0.348, 3.087, 11.554], [5.055, 7.336, 6.554], [0.196, 9.706, 10.111], [7.985, 8.472, 10.076], [6.629, 5.756, 10.289], [4.665, 3.574, 11.051], [9.133, 9.569, 9.808], [4.922, 3.762, 12.662], [1.452, 8.335, 6.812], [1.031, 9.946, 8.813], [1.12, 6.991, 9.796], [2.539, 1.988, 10.635], [5.306, 8.948, 6.33], [1.167, 5.864, 10.891], [5.503, 6.82, 15.077], [5.923, 6.235, 5.688], [10.247, 4.506, 8.998], [1.723, 9.815, 7.391], [6.281, 4.722, 6.26], [6.855, 5.044, 7.749], [4.933, 3.802, 6.332], [8.547, 2.899, 7.668], [9.44, 5.187, 6.595], [0.447, 2.175, 8.261], [0.943, 2.064, 6.691], [4.836, 10.209, 7.289], [2.422, 2.641, 13.958], [9.226, 3.216, 11.603], [2.332, 2.322, 15.502], [0.934, 9.313, 18.76], [0.957, 6.639, 24.106], [0.952, 9.081, 24.168], [9.706, 2.693, 23.745], [2.703, 6.688, 22.148], [4.452, 6.638, 24.105], [2.704, 1.441, 22.164], [2.703, 7.934, 23.737], [4.585, 4.311, 18.296], [1.805, 4.15, 13.882], [9.703, 9.413, 22.355], [5.503, 6.124, 18.16], [6.206, 2.693, 23.746], [0.888, 5.438, 20.537], [8.006, 9.784, 18.352], [2.801, 8.048, 18.476], [2.696, 6.667, 19.957], [6.2, 6.692, 22.147], [2.727, 10.532, 18.553], [0.956, 5.276, 22.63], [2.704, 4.159, 22.348], [7.955, 9.081, 24.17], [0.954, 3.838, 24.164], [8.024, 0.525, 20.318], [9.704, 7.937, 23.738], [7.967, 8.77, 16.577], [6.673, 8.27, 18.931], [0.638, 8.41, 17.054], [3.994, 4.234, 16.457], [6.153, 0.242, 18.332], [9.735, 6.845, 20.063], [4.454, 10.527, 22.646], [2.446, 5.143, 18.416], [9.707, 6.689, 22.151], [2.048, 4.321, 16.027], [7.955, 10.529, 22.648], [6.206, 4.163, 22.351], [7.955, 1.396, 24.123], [2.704, 2.691, 23.746], [0.954, 10.528, 22.646], [9.708, 4.159, 22.346], [7.957, 5.275, 22.627], [0.957, 1.394, 24.122], [4.452, 9.079, 24.166], [9.828, 1.492, 19.96], [4.455, 1.393, 24.121], [1.154, 2.622, 19.827], [4.441, 7.936, 20.304], [9.99, 5.954, 18.329], [9.224, 3.164, 19.048], [6.205, 9.417, 22.358], [7.958, 3.838, 24.16], [6.205, 1.445, 22.164], [6.203, 7.935, 23.737], [1.06, 7.905, 20.215], [6.459, 7.346, 16.789], [9.325, 8.596, 19.305], [4.454, 5.275, 22.629], [2.703, 9.414, 22.355], [7.92, 5.88, 20.476], [9.705, 1.44, 22.165], [0.924, 10.682, 20.515], [7.952, 6.64, 24.101], [4.483, 0.266, 20.51], [2.724, 1.369, 20.048], [4.461, 5.357, 20.416], [4.052, 2.68, 19.398], [4.453, 3.836, 24.162], [0.516, 4.267, 18.826], [4.529, 9.354, 18.845], [6.072, 6.696, 20.053], [4.842, 8.689, 16.962], [6.134, 1.788, 19.832], [3.93, 2.694, 13.371], [7.788, 9.79, 13.615], [4.758, 0.935, 15.727], [0.319, 3.847, 16.888], [1.186, 6.223, 13.046], [7.02, 6.154, 12.952], [9.87, 7.056, 16.039], [8.249, 3.835, 16.908], [7.912, 6.01, 16.66], [9.848, 0.35, 18.303], [1.53, 9.622, 13.564], [2.817, 7.875, 16.293], [1.579, 1.507, 13.121], [1.55, 6.193, 15.477], [10.508, 7.863, 13.974], [6.388, 3.416, 18.265]]}, "notes_on_the_results": {"known_limit": "Where our DFT code holds a lanthanide's 4f shell in the core, it uses pslibrary's PAW files with an added f projector. That projector was set by agreement with VASP, so a repeat in VASP isn't wholly independent. "}, "run_times": ["melt and quench of 2 cells with the learned potential PET-MAD, 64 runs (162 atoms): 2,013 to 7,165 s each on 4 vCPUs (AMD EPYC, Intel Xeon).", "r²SCAN relaxation in our DFT code, 127 runs (162 atoms): 134 to 1,082 s each on 16 vCPUs (AMD EPYC, Intel Xeon).", "HSE06 single point in our DFT code, 4 runs (162 atoms): 441 to 840 s each on 16 vCPUs (AMD EPYC, Intel Xeon)."]}